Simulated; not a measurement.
{"material": "amorphous Si₉₅Ba₅ oxynitride with 19% N", "family": "silicate glasses and oxynitrides", "design": {"base": "Si", "second": "Ba", "second_percent": 5, "third": null, "third_percent": 0, "fourth": null, "fourth_percent": 0, "nitrogen": 19}, "nominal_atomic_percent": {"Ba": 1.8, "N": 12.17, "O": 51.87, "Si": 34.16}, "method": "One cell of this glass, which learned potentials quenched from the melt and DFT then relaxed. One cell's values scatter about the glass's. Springs kept the hot anions from pairing. So fast a quench leaves more disorder than a real glass has, and the composition may really crystallise or unmix. VASP then calculated the cells in r²SCAN+rVV10 at one k-point, without spin. A cell counts as relaxed if no force is over 0.15 eV/Å. A learned potential proposes how the ions follow a strain or a field, and directions in which it slides are pinned. That can leave one cell's modulus a fifth too high. The moduli are Voigt's averages, an upper bound. Neighbours are counted within 1.32 times the cation's usual distance to its three nearest anions, and their means are over the cations. The mean bond length averages each kind of bond's median. The formation energy is from the elements' crystals and molecules, whose runs had their own cutoff and k-meshes, with no correction. The electrons' responses are plain r²SCAN's. The spectrum is of independent electrons on a finer mesh, with the empty bands raised by HSE06's shift. Tauc's line is fitted where α is 30,000 to 200,000 per cm, and no gap is given where it ends well below the cells' lowest transitions. The index is at 633 nm, from ε∞ in a finite field, with that spectrum's dispersion.", "check_against_measurements": {"summary": "Against measurements on dense films and bulk glasses of oxides and oxynitrides, this method's mean error, and its root-mean-square error in a change, were: density 1% low and 5% (45 cases); Young's modulus 18% low and 21% (29 cases); index 1% high and 3% (34 cases); dielectric constant κ 3% low and 37% (76 cases); Tauc gap 13% low and 23% (31 cases, and 1 with no value). Over amorphous materials of all sorts, they were 1% high and 2% for 50 bond lengths, and 1% high and 13% for 53 coordination numbers. No formation energy or thermal conductivity was compared.", "properties": {"density": {"bar": "met", "least_change_taken_as_resolved": "12%"}, "Young's modulus": {"bar": "missed, with an error in a change of 21% (23% among films), against a bar of 11% and 64% for predicting no change", "least_change_taken_as_resolved": "26%"}, "refractive index": {"bar": "missed, with an error in a change of 4.1% among films, against a bar of 3.5% and 19% for predicting no change", "least_change_taken_as_resolved": "7%"}, "dielectric constant κ": {"bar": "missed, with an error in a change of 37% (45% among films), against a bar of 15% and 90% for predicting no change", "least_change_taken_as_resolved": "57%"}, "Tauc gap": {"bar": "missed, with an error in a change of 23%, against a bar of 9% and 39% for predicting no change", "least_change_taken_as_resolved": "26%"}, "mean bond length": {"bar": "missed, with an error in a change of 2.7% among films, against a bar of 2% and 22% for predicting no change", "least_change_taken_as_resolved": "4%"}, "mean coordination number": {"bar": "missed, with an error in a change of 13% (15% among films), against a bar of 10% and 69% for predicting no change", "least_change_taken_as_resolved": "17%"}}}, "atoms_in_the_cell": {"Ba": 1, "N": 12, "O": 51, "Si": 34}, "density_g_per_cm3": 2.468, "youngs_modulus_gpa": 87.47, "mean_coordination": 4.057, "mean_bond_length_angstrom": 1.736, "formation_energy_ev_per_atom": -2.495, "static_dielectric_constant": 5.018, "refractive_index": 1.579, "tauc_gap_ev": 4.022, "bulk_modulus_gpa": 52.632, "shear_modulus_gpa": 35.76, "electronic_dielectric_constant": 2.453, "hse06_gap_between_levels_at_gamma_ev": 4.378, "failures": [], "structure_from_the_learned_potential": {"cubic_cell_side_angstrom": 11.193, "positions_angstrom": {"Ba": [[7.719, 8.234, 4.878]], "N": [[2.373, 8.329, 3.843], [3.26, 4.65, 4.575], [6.437, 7.602, 7.055], [4.551, 10.164, 4.016], [5.138, 7.543, 0.591], [3.418, 1.747, 3.461], [10.482, 10.587, 9.224], [0.315, 1.296, 6.989], [2.161, 11.017, 5.082], [7.829, 5.225, 7.9], [9.748, 5.636, 0.975], [5.143, 4.596, 0.54]], "O": [[1.298, 3.568, 6.01], [4.918, 5.551, 8.086], [6.365, 8.819, 2.664], [8.227, 0.888, 9.582], [10.511, 8.206, 0.992], [0.076, 9.706, 4.069], [6.887, 0.129, 3.314], [9.458, 4.553, 3.913], [9.821, 2.641, 2.207], [10.559, 2.319, 4.734], [3.429, 1.179, 0.758], [7.069, 0.287, 5.909], [4.108, 8.012, 8.516], [9.218, 6.198, 5.751], [3.469, 6.074, 10.242], [2.083, 10.729, 2.476], [5.914, 5.254, 5.705], [9.57, 4.192, 9.86], [5.209, 4.175, 3.282], [8.056, 2.269, 4.224], [10.16, 6.968, 3.328], [1.026, 6.126, 1.794], [9.012, 9.377, 2.643], [10.386, 1.44, 11.093], [7.558, 4.04, 1.726], [4.798, 7.009, 4.092], [9.126, 11.013, 4.589], [7.58, 5.581, 10.705], [9.978, 3.773, 6.826], [9.074, 10.486, 0.275], [4.533, 0.982, 5.937], [0.928, 4.085, 3.4], [0.631, 8.104, 8.995], [5.711, 2.196, 1.681], [10.593, 6.108, 7.848], [0.465, 5.799, 10.136], [7.094, 3.231, 9.646], [0.53, 5.849, 5.106], [5.353, 10.801, 1.335], [5.443, 10.147, 7.509], [0.497, 3.908, 0.589], [2.886, 3.986, 1.932], [7.333, 6.521, 2.087], [1.154, 1.849, 1.754], [5.682, 1.149, 10.449], [2.163, 6.178, 8.068], [4.06, 8.511, 6.039], [1.165, 9.899, 7.264], [10.514, 0.218, 2.266], [6.147, 1.471, 7.976], [7.808, 8.35, 0.488]], "Si": [[1.7, 9.815, 3.813], [9.397, 5.271, 7.138], [9.569, 0.263, 10.268], [10.22, 5.848, 4.492], [5.048, 1.066, 0.715], [4.646, 6.071, 0.162], [5.754, 0.396, 6.86], [10.634, 4.834, 10.924], [0.3, 9.594, 8.589], [5.951, 3.792, 1.667], [3.881, 8.446, 4.436], [3.672, 6.457, 8.69], [2.501, 1.043, 2.082], [10.779, 1.583, 1.454], [0.7, 6.505, 8.714], [5.077, 8.556, 7.308], [6.534, 7.804, 1.367], [7.98, 4.557, 9.509], [3.715, 0.411, 4.646], [10.018, 10.417, 3.379], [5.729, 10.307, 2.808], [7.758, 0.712, 4.523], [11.113, 2.7, 6.225], [1.563, 4.619, 4.832], [1.181, 0.091, 6.412], [9.122, 9.097, 1.023], [6.823, 1.66, 9.43], [6.285, 5.948, 7.221], [8.063, 5.458, 1.084], [10.721, 6.793, 1.779], [1.336, 4.498, 1.865], [9.466, 2.954, 3.743], [3.611, 3.466, 3.318], [4.806, 5.443, 4.533]]}}, "structure_relaxed_by_dft": {"cubic_cell_side_angstrom": 11.179, "positions_angstrom": {"Ba": [[7.692, 8.227, 4.855]], "N": [[2.379, 8.301, 3.818], [3.266, 4.646, 4.574], [6.427, 7.591, 7.04], [4.553, 10.152, 4.016], [5.122, 7.543, 0.591], [3.411, 1.737, 3.454], [10.51, 10.596, 9.235], [0.328, 1.295, 6.992], [2.16, 10.989, 5.069], [7.823, 5.219, 7.897], [9.737, 5.64, 0.968], [5.135, 4.599, 0.563]], "O": [[1.29, 3.579, 6.011], [4.916, 5.539, 8.074], [6.357, 8.808, 2.661], [8.223, 0.888, 9.556], [10.503, 8.213, 0.986], [0.075, 9.682, 4.065], [6.893, 0.134, 3.293], [9.449, 4.56, 3.919], [9.809, 2.653, 2.208], [10.556, 2.312, 4.723], [3.424, 1.173, 0.753], [7.033, 0.281, 5.882], [4.106, 7.997, 8.511], [9.2, 6.211, 5.749], [3.469, 6.054, 10.229], [2.083, 10.704, 2.471], [5.927, 5.229, 5.697], [9.556, 4.18, 9.855], [5.215, 4.158, 3.284], [8.041, 2.277, 4.226], [10.139, 6.975, 3.318], [1.027, 6.126, 1.789], [8.99, 9.371, 2.642], [10.366, 1.452, 11.086], [7.56, 4.026, 1.723], [4.814, 6.997, 4.086], [9.121, 11.008, 4.594], [7.563, 5.583, 10.691], [9.951, 3.761, 6.799], [9.051, 10.484, 0.27], [4.509, 0.995, 5.936], [0.933, 4.085, 3.402], [0.603, 8.078, 8.994], [5.701, 2.187, 1.684], [10.589, 6.08, 7.829], [0.483, 5.769, 10.12], [7.079, 3.229, 9.646], [0.534, 5.867, 5.1], [5.346, 10.783, 1.332], [5.416, 10.139, 7.494], [0.493, 3.898, 0.601], [2.888, 3.982, 1.936], [7.322, 6.514, 2.093], [1.151, 1.846, 1.76], [5.684, 1.143, 10.436], [2.165, 6.168, 8.047], [4.045, 8.485, 6.03], [1.139, 9.874, 7.243], [10.495, 0.223, 2.269], [6.137, 1.48, 7.959], [7.797, 8.338, 0.487]], "Si": [[1.698, 9.783, 3.803], [9.38, 5.26, 7.123], [9.562, 0.275, 10.255], [10.206, 5.863, 4.492], [5.042, 1.061, 0.71], [4.639, 6.068, 0.168], [5.733, 0.402, 6.85], [10.623, 4.823, 10.913], [0.302, 9.574, 8.587], [5.953, 3.784, 1.674], [3.88, 8.427, 4.423], [3.671, 6.44, 8.679], [2.497, 1.036, 2.079], [10.763, 1.59, 1.459], [0.703, 6.482, 8.7], [5.068, 8.542, 7.296], [6.524, 7.794, 1.366], [7.968, 4.552, 9.503], [3.71, 0.408, 4.64], [10.006, 10.404, 3.381], [5.728, 10.295, 2.807], [7.75, 0.714, 4.515], [11.103, 2.695, 6.218], [1.565, 4.631, 4.835], [1.179, 0.087, 6.396], [9.107, 9.095, 1.019], [6.817, 1.661, 9.411], [6.287, 5.938, 7.213], [8.052, 5.453, 1.082], [10.709, 6.796, 1.774], [1.339, 4.498, 1.868], [9.454, 2.962, 3.746], [3.606, 3.457, 3.32], [4.815, 5.43, 4.528]]}}, "run_times": ["melt and quench on the learned potential PET-MAD-S 1.6 (with VASP's single points, to correct its pressure), 6 runs (97 to 100 atoms): 5,635 to 6,951 s each on 4 vCPUs (AMD EPYC).", "r²SCAN+rVV10 relaxation in VASP, 6 runs (97 to 100 atoms): 338 to 696 s each on 16 vCPUs (AMD EPYC, Intel Xeon).", "r²SCAN response to a field in VASP, 4 runs (97 to 100 atoms): 760 to 961 s each on 16 vCPUs (Intel Xeon).", "r²SCAN response to a field in VASP (again, by damped steps, as the Born charges had missed their sum rule), 2 runs (97 to 100 atoms): 1,122 to 1,528 s each on 16 vCPUs (AMD EPYC, Intel Xeon).", "r²SCAN+rVV10 force constants in VASP, 4 runs (97 to 100 atoms): 405 to 521 s each on 16 vCPUs (AMD EPYC, Intel Xeon).", "r²SCAN+rVV10 elastic constants in VASP, 6 runs (97 to 100 atoms): 737 to 1,424 s each on 16 vCPUs (AMD EPYC, Intel Xeon).", "HSE06 levels in VASP, 4 runs (97 to 100 atoms): 136 to 256 s each on 16 vCPUs (AMD EPYC, Intel Xeon).", "r²SCAN optical spectrum in VASP, 4 runs (97 to 100 atoms): 399 to 870 s each on 16 vCPUs (AMD EPYC, Intel Xeon)."]}